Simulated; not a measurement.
{"formula": "CaAu7", "space_group": "Fm-3m", "property": "Mössbauer parameters", "of": {"nucleus": "197Au"}, "method": {"name": "r²SCAN", "program": "dft", "known_error": "Those of linear gold(I) were 11 to 38% too small, and those of square-planar gold(III) up to 1.9 mm/s off, most of all where the measured one is near zero."}, "notes": ["Spin–orbit coupling is left out, which can move the gradients at and beside Au. In our tests it moved some heavy elements' by next to nothing, and Bi's in Bi₂Se₃ by over half.", "The line was fitted to shifts from −1.47 to +2.45 mm/s, so one outside that range may be further off."], "values": {"sites": {"Au1": {"isomer_shift_mm_per_s": null, "quadrupole_splitting_mm_per_s": 0}, "Au2": {"isomer_shift_mm_per_s": null, "quadrupole_splitting_mm_per_s": 2.29, "Vzz_1e21_V_per_m2": 21.4, "asymmetry": 0.21, "Vzz_axis": "along ⟨110⟩ (towards a neighbouring Ca)"}}}, "structure": {"cell": {"a": 8.383}, "sites": [["Ca", "4a", 0, 0, 0], ["Au", "4b", 0.5, 0.5, 0.5], ["Au", "24d", 0, 0.25, 0.25]], "relaxed_in": "r²SCAN", "starting_structure": "a calculated one from the Alexandria database"}, "ground_state": {"method": "r²SCAN", "program": "dft", "energy_above_hull_meV_per_atom": 107, "magnetic_order": "none"}, "notes_on_the_results": {"notes": ["The parameters are for atoms at rest. Velocities are for the γ ray of 77.3 keV. The splitting has the sign of eQVzz, for the ground level's tabulated quadrupole moment Q of +547 mb (Stone, IAEA, INDC(NDS)-0833, 2021). A site's number counts its element's sites in the structure's order.", "At Au1 the isomer shift comes out as −2.09 mm/s.", "At Au2 the isomer shift comes out as +0.89 mm/s.", "By Löwdin's projections in the DFT code, Au1's d orbitals hold 9.78 electrons; Au2's d orbitals hold 9.74 electrons, and dxy + dx²−y² − (dxz + dyz)/2 − dz² is +0.04, with z along the axis of Vzz. These counts move charge from anions to cations, so they compare only between sites with like neighbours, and to about 0.03 electron. A positive imbalance makes Vzz more positive, but uneven p orbitals, which aren't counted, often outweigh it.", "The isomer shift is against a source in Pt, from the density at the nucleus by a straight line that is fitted to the measured shifts of 12 sites. It misses those by nearly a fifth of their range, so the shift isn't given as a value."]}, "run_times": {"this_property": ["r²SCAN single point with electric field gradients (8 atoms, 14×14×14 k-mesh): 37 s on 4 vCPUs (Intel Xeon).", "r²SCAN single point with electric field gradients on a coarser k-mesh as a check (8 atoms, 11×11×11 k-mesh): 17 s on 4 vCPUs (Intel Xeon).", "r²SCAN single point (8 atoms, 9×9×9 k-mesh): 10 s on 4 vCPUs (AMD EPYC).", "Together these used 4.3 vCPU-minutes."]}}